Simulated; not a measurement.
{"formula": "Ga8BiAs7", "space_group": "F-43m", "property": "pair of antisites", "of": {"defect": "As and Bi on each other's sites", "charge": 0}, "method": {"name": "r²SCAN supercell, relaxed in a fixed cell", "program": "dft", "known_error": "It wasn't checked against measurement; in seven tests a larger cell changed it by up to 0.34 eV, and may change it by more where the two atoms aren't neighbours or leave their sites."}, "notes": ["Two nearby atoms of unlike elements, from among As, Bi and Ga, were exchanged in a supercell of 64 atoms that repeats every 11.5 Å, and all atoms were relaxed in the fixed cell.", "Only the neutral defect was calculated, though in a crystal with a gap a charged one may cost less.", "An element's sites are numbered in the order in which the structure lists them.", "The values leave out spin–orbit coupling.", "The remaining notes are on the crystal's structure and ground state.", "Without spin–orbit coupling, the gap in r²SCAN of a compound of Pb, Bi or Po can be far wider than the real one, as it is in PbTe and Bi₂Te₃.", "With spin–orbit coupling a gap in r²SCAN is usually too narrow, so it needn't be nearer the real one than the gap without."], "structure": {"cell": {"a": 11.507}, "sites": [["Ga", "16e", 0.1312, 0.1312, 0.1312], ["Ga", "16e", 0.6246, 0.6246, 0.6246], ["Bi", "4a", 0, 0, 0], ["As", "4b", 0.5, 0.5, 0.5], ["As", "24g", 0.0001, 0.25, 0.25]], "relaxed_in": "r²SCAN", "starting_structure": "an ordered model of a disordered alloy, made by putting other elements into a structure from the Materials Project or the Crystallography Open Database and relaxing it with the learned potential PET-OMat"}, "values": {"energy_to_exchange_two_nearby_atoms_eV": -0.44}, "ground_state": {"method": "r²SCAN", "program": "dft", "energy_above_hull_meV_per_atom": 37, "magnetic_order": "none"}, "notes_on_the_results": {"notes": ["The cheapest pair is As1–Bi (5.75 Å), whose exchange takes −0.44 eV. Since that is below zero, the crystal is lower with some atoms exchanged than in this order.", "The mean distance to the atoms that were nearest to each site goes from 2.48 to 2.66 Å with Bi on As1's site (4 Ga) and from 2.61 to 2.43 Å with As on Bi's site (4 Ga).", "The crystal's gap in r²SCAN is 0.22 eV, and the swap leaves no level deep in it, and no free electrons or holes.", "A learned potential (PET-OMat) gave DFT its first guesses, and found no other low minimum by pushing the atoms around this pair, leaving aside any in which it goes back. Also relaxed: As2–Bi (4.07 Å), 0.03 eV higher. Further pairs were relaxed only with that potential, which puts Bi–Ga1 (2.61 Å), As2–Ga1 (2.45 Å), Bi–Ga2 (4.77 Å) and 3 more higher, though it can misrank them."]}, "run_times": {"this_property": ["The learned potential PET-OMat, relaxations of a supercell with an antisite pair (64 atoms, 8 defect positions): 28 s on 16 vCPUs (AMD EPYC).", "r²SCAN relaxation in a fixed cell, 3 runs (64 atoms, 2×2×2 k-mesh, 4 steps): 38 to 41 s each on 16 vCPUs (AMD EPYC), summing to 2.0 min.", "r²SCAN single point, 6 runs (64 atoms): from 41 s (2×2×2 k-mesh, spin-polarised) to 82 s (32 k-points) on 16 vCPUs (AMD EPYC), summing to 5.7 min.", "r²SCAN single point, 2 runs (16 atoms): 13 s (32 k-points) and 15 s (128 k-points) on 4 vCPUs (AMD EPYC).", "Together these used 2.2 vCPU-hours.", "Its runs, timed or not, include those on the perfect crystal."]}}